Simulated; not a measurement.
{"formula": "HfCoNi2", "space_group": "P4/mmm", "property": "orbital make-up of the electronic states", "method": {"name": "r²SCAN, with Löwdin's projections of the states", "program": "our DFT code", "known_error": "In our tests on 61 crystals, our DFT code and VASP agreed within 0.05 eV on a centre and 1 point on a share nine times in ten, but another choice of orbitals often changes a share by 10 to 60% of itself, and typically moves a centre by 0.1 eV, or by 0.3 for an early metal's d and 0.7 for a metal's p."}, "notes": ["Our DFT code projects the states on free atoms' orbitals, made orthogonal by Löwdin's method, and our own script averages over energy, so counts and shares are approximate.", "A shell's centre is the mean energy of the middle 80% of its filled states, over all its element's atoms, and its marks are the means around their 10% and 90% points. Its count includes its share of the bonds, so a formally empty shell has one too.", "Energies are from the Fermi level, and states are counted down to −12 eV, or −17 for Hf 5d. A shell may have gaps between its marks, so its centre is a mean and needn't be a level. Weight in a distant band can pull a mark far out, and the centre too.", "Densities of states are of both spins, and are converged to about 5%, except beside narrow peaks and in dips. Those at the Fermi level are averaged over about 0.1 eV, so beside a steep edge they take in its tail.", "The rest of the states lies in shells that aren't named, such as most elements' outer s, or in no orbital, as between the atoms. Most metals' empty p shells aren't projected on, so their neighbours' counts and shares take in part of that weight.", "These states are calculated without spin–orbit coupling, which would split Hf 5d.", "The remaining notes are on the crystal's structure and ground state.", "r²SCAN puts the magnetic metals Cr, Fe and Co too low in energy beside many of their compounds, so one that has been made can seem unstable, most of all where that element is among its competing phases.", "r²SCAN can give a metal moments that are too large, or that the real one lacks, and can choose the wrong order."], "structure": {"cell": {"a": 3.655, "c": 3.766}, "sites": [["Hf", "1a", 0, 0, 0], ["Co", "1c", 0.5, 0.5, 0], ["Ni", "2e", 0, 0.5, 0.5]], "relaxed_in": "r²SCAN", "starting_structure": "a calculated one from the Alexandria database"}, "values": {"filled_shells": {"Hf 5d": {"electrons_per_atom": 3.3, "centre_eV": -3.22, "lower_mark_eV": -5.0, "upper_mark_eV": -1.1}, "Co 3d": {"electrons_per_atom": 7.9, "centre_eV": -1.88, "lower_mark_eV": -3.7, "upper_mark_eV": -0.7}, "Ni 3d": {"electrons_per_atom": 8.8, "centre_eV": -2.27, "lower_mark_eV": -3.8, "upper_mark_eV": -1.0}}, "states_at_the_fermi_level_per_eV_per_atom": 0.52, "mean_states_per_eV_per_atom_in_ranges_from_the_fermi_level": {"−1.5 to 0 eV": 1.39, "−0.3 to 0 eV": 0.34, "0 to 0.3 eV": 0.55, "0 to 1.5 eV": 0.57}, "shares_at_the_fermi_level_percent": {"Ni 3d": 47, "Co 3d": 41, "Hf 5d": 5, "the rest": 7}, "states_at_the_fermi_level_per_eV_per_atom_of_its_element": {"Hf 5d": 0.095, "Co 3d": 0.87, "Ni 3d": 0.5}}, "ground_state": {"method": "r²SCAN", "program": "our DFT code", "energy_above_hull_meV_per_atom": 85, "magnetic_order": "ferromagnetic"}, "notes_on_the_results": {"notes": ["Within 1.5 eV of the Fermi level the density of states, per eV and atom and averaged over about 0.1 eV, is highest (2.73) at the lower end of that range. Within 1.5 eV of the Fermi level it is lowest (0.12) at +0.70 eV."]}, "run_times": {"this_property": ["Our DFT code, r²SCAN single point with density of states (4 atoms, 10×10×10 k-mesh, 5,508-point k-mesh for the density of states, spin-polarised): 89 s on 4 vCPUs (AMD EPYC)."]}}